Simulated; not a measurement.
{"formula": "CrVO4", "space_group": "Imma", "property": "Bader charges", "method": {"name": "r²SCAN+U (U = 1 eV on Cr and 1 eV on V), with Bader's analysis of the density", "program": "our DFT code", "known_error": "In our tests on over 100 crystals, our DFT code's and VASP's mean charges of an element differed by 0.01 e in the median, and by about 0.3 e at most, in perchlorates, where our DFT code's match a calculation with all the electrons."}, "notes": ["Sites are numbered by element in the order of the structure's list, and are given only where an element's atoms differ by 0.05 e or more.", "A Bader charge is not an oxidation state: in a salt it's usually smaller, and in an alloy it also counts how the atoms share the space.", "Our own script averages the atoms' charges, and gives any maximum of the density on a bond between two like atoms of a non-metal or metalloid to those atoms.", "The remaining notes are on the crystal's structure and ground state.", "In our tests on oxides, the gap in r²SCAN with a U missed measured ones by 0.5 eV on average, and was about as often too wide as too narrow.", "r²SCAN+U can choose the wrong magnetic order, or give one to a crystal that really has none."], "structure": {"cell": {"a": 5.984, "b": 6.102, "c": 6.65}, "sites": [["Cr", "4c", 0.25, 0.25, 0.25], ["V", "4e", 0, 0.25, 0.7022], ["O", "8h", 0, 0.0412, 0.2312], ["O", "8i", 0.2246, 0.25, 0.549]], "relaxed_in": "r²SCAN+U (U = 1 eV on Cr and 1 eV on V)", "starting_structure": "a calculated one from the Alexandria database"}, "values": {"mean_charges_e": {"Cr": 1.95, "V": 2.34, "O": -1.07}, "charges_of_unlike_sites_e": {"O1": -1.13, "O2": -1.01}, "mean_basin_volumes_Å3": {"Cr": 7.6, "V": 6.6, "O": 11.6}}, "ground_state": {"method": "r²SCAN+U", "program": "our DFT code", "energy_above_hull_meV_per_atom": 41, "magnetic_order": "antiferromagnetic"}, "notes_on_the_results": {"notes": ["The remaining notes are on the crystal's structure and ground state.", "The crystal lies 41 meV per atom above another structure of this formula, a measured one (COD 1537316) in space group Cmcm."]}, "run_times": {"this_property": ["Our DFT code, r²SCAN+U single point with Bader charges (24 atoms, 144 k-points, spin-polarised): 42 s on 16 vCPUs (Intel Xeon)."]}}